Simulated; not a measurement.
{"formula": "Ca2MgCu4Ga3", "space_group": "P-4m2", "property": "electric field gradients and quadrupole couplings", "method": {"name": "r²SCAN", "program": "dft", "known_error": "In our tests on 74 crystals, 83 quadrupole couplings of various elements lay typically 10% from the measured ones, and within 25% four times in five, though small ones can be far off."}, "notes": ["The gradients are for atoms at rest. Vzz is the tensor's principal value of largest size. A coupling is the size of eQVzz/h, for the isotope's tabulated quadrupole moment Q (Stone, IAEA, INDC(NDS)-0833, 2021). A site's number counts its element's sites in the structure's order."], "caution": "Some of these results are doubtful; see the notes after them.", "values": {"sites": {"Ca": {"Vzz_1e21_V_per_m2": 0.9, "asymmetry": 0.39, "isotope": "43Ca", "quadrupole_coupling_size_MHz": 0.892, "highest_NQR_line_MHz": 0.188}, "Mg": {"Vzz_1e21_V_per_m2": 0.28, "asymmetry": 0.0, "isotope": "25Mg", "quadrupole_coupling_size_MHz": 1.34, "highest_NQR_line_MHz": 0.403}, "Cu1": {"Vzz_1e21_V_per_m2": 1.2, "asymmetry": 0.0, "Vzz_axis": "along c", "isotope": "63Cu", "quadrupole_coupling_size_MHz": 6.39, "highest_NQR_line_MHz": 3.19}, "Cu2": {"Vzz_1e21_V_per_m2": 1.9, "asymmetry": 0.0, "Vzz_axis": "along c", "isotope": "63Cu", "quadrupole_coupling_size_MHz": 10.1, "highest_NQR_line_MHz": 5.04}, "Cu3": {"Vzz_1e21_V_per_m2": 3.25, "asymmetry": 0.08, "Vzz_axis": "at right angles to c", "isotope": "63Cu", "quadrupole_coupling_size_MHz": 17.3, "highest_NQR_line_MHz": 8.64}, "Ga1": {"Vzz_1e21_V_per_m2": -1.73, "asymmetry": 0.0, "isotope": "69Ga", "quadrupole_coupling_size_MHz": 7.16, "highest_NQR_line_MHz": 3.58}, "Ga2": {"Vzz_1e21_V_per_m2": -0.42, "asymmetry": 0.47, "isotope": "69Ga", "quadrupole_coupling_size_MHz": 1.74, "highest_NQR_line_MHz": 0.904}}}, "structure": {"cell": {"a": 4.18, "c": 10.348}, "sites": [["Ca", "2g", 0, 0.5, 0.2646], ["Mg", "1a", 0, 0, 0], ["Cu", "1c", 0.5, 0.5, 0.5], ["Cu", "1d", 0, 0, 0.5], ["Cu", "2g", 0, 0.5, 0.8544], ["Ga", "1b", 0.5, 0.5, 0], ["Ga", "2g", 0, 0.5, 0.6213]], "relaxed_in": "r²SCAN", "starting_structure": "a calculated one from the Alexandria database"}, "ground_state": {"method": "r²SCAN", "program": "dft", "energy_above_hull_meV_per_atom": 62, "magnetic_order": "none"}, "notes_on_the_results": {"notes": ["At Cu1, a coarser mesh of k-points changes the gradient by 16%.", "By Löwdin's projections, Cu1's d orbitals hold 9.71 electrons, and dxy + dx²−y² − (dxz + dyz)/2 − dz² is −0.01, with z along the axis of Vzz; Cu2's d orbitals hold 9.71 electrons, and dxy + dx²−y² − (dxz + dyz)/2 − dz² is −0.01, with z along the axis of Vzz; Cu3's d orbitals hold 9.76 electrons, and dxy + dx²−y² − (dxz + dyz)/2 − dz² is −0.03, with z along the axis of Vzz. These counts move charge from anions to cations, so they compare only between sites with like neighbours, and to about 0.03 electron. A positive imbalance makes Vzz more positive, but uneven p orbitals, which aren't counted, often outweigh it.", "At Ca, Mg, Ga1 and Ga2, a coarser mesh of k-points may change the gradient by up to a quarter, or by 0.04 × 10²¹ V/m² where it is small."]}, "run_times": {"this_property": ["r²SCAN single point with electric field gradients (10 atoms, 2,250 k-points): 28 s on 16 vCPUs (AMD EPYC).", "r²SCAN single point with electric field gradients (10 atoms, 1,014 k-points): 43 s on 4 vCPUs (AMD EPYC).", "r²SCAN single point (10 atoms, 486 k-points): 34 s on 4 vCPUs (AMD EPYC).", "Together these used 13 vCPU-minutes."]}}